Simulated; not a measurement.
{"formula": "FeAlF6", "space_group": "R-3", "property": "band gap", "method": {"name": "HSE06, without phonons or spin–orbit coupling", "program": "dft", "known_error": "In our tests on 44 magnetic insulators of 3d metals, HSE06 missed the measured gap, mostly an edge of absorption, by 0.7 eV on average, and was usually too wide."}, "notes": ["Whether the gap is direct is judged in the zone of the magnetic cell, which is twice as large as the crystal's primitive cell and folds its bands.", "Excitations within a partly filled d shell can absorb light far below this gap.", "The remaining notes are on the crystal's structure and ground state.", "r²SCAN+U can choose the wrong magnetic order, or give one to a crystal that really has none."], "values": {"band_gap_eV": 5.62, "gap_type": "direct", "least_direct_gap_eV": 5.62, "sizes_of_the_largest_moments_within_atomic_spheres_μB": {"Fe": 4.16}}, "structure": {"cell": {"a": 4.987, "c": 12.973}, "sites": [["Fe", "3a", 0, 0, 0], ["Al", "3b", 0, 0, 0.5], ["F", "18f", 0.013, 0.4046, 0.247]], "relaxed_in": "r²SCAN+U (U = 2.5 eV on Fe)", "starting_structure": "a calculated one from the Alexandria database"}, "ground_state": {"method": "r²SCAN+U", "program": "dft", "energy_above_hull_meV_per_atom": 13, "band_gap_eV": 4.22, "magnetic_order": "antiferromagnetic"}, "run_times": {"this_property": ["HSE06 single point (16 atoms, 32 k-points, spin-polarised): 13 s on 16 vCPUs (AMD EPYC)."]}}